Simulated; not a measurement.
{"formula": "TbPO4", "space_group": "I4_1/amd", "property": "the optical frequencies, with the atoms that move in each", "method": {"name": "lattice dynamics at Γ, starting from the crystal as relaxed in rVV10", "program": "VASP 6.6.1", "run_in": "rVV10", "as_run": ["VASP calculated the vibrations at Γ from displacements in rVV10, for the relaxed crystal."], "in_general": "The harmonic frequencies at the zone centre of the primitive cell are calculated in the ground state's own method and magnetic order, for a metal or an insulator. They leave out the longitudinal shift, anharmonicity and the rest of the zone, so they can't show that a crystal is stable. Against 15 or more crystals' measurements, r²SCAN's and HSE06's highest frequency was typically 2 or 3% off, more if soft. Our DFT code gives the force constants, or VASP the forces on displaced atoms, from which our own scripts take them. The scripts impose the crystal's symmetry and the acoustic sum rule, and find the modes.", "caveats": ["Our PAW files hold the 4f electrons of Tb in the core, as those of a trivalent ion, so its 4f moments and levels are left out unless a method treats that shell by name."]}, "notes": ["VASP calculated the vibrations at Γ from displacements in rVV10, for the relaxed crystal."], "structure": {"origin_choice": 2, "cell": {"a": 6.974, "c": 6.131}, "sites": [["Tb", "4a", 0, 0.75, 0.125], ["P", "4b", 0, 0.25, 0.375], ["O", "16h", 0, 0.0751, 0.2163]], "relaxed_in": "rVV10", "starting_structure": "a measured one from the Crystallography Open Database"}, "values": {"lowest_optical_vibration_at_Γ_in_cm⁻¹": 104, "highest_vibration_at_Γ_without_the_longitudinal_shift_in_cm⁻¹": 989}, "notes_on_the_results": {"notes": ["Optical vibrations at Γ in cm⁻¹, each with the element that has the largest share of its kinetic energy: 104 (100% O), 126 (×2, 67% Tb), 139 (93% Tb), 177 (×2, 68% O), 194 (×2, 50% O), 214 (100% O), 260 (54% O), 291 (×2, 73% O), 293 (66% O), 307 (100% O), 321 (×2, 95% O), 389 (100% O), 461 (100% O), 488 (×2, 71% O), 528 (100% O), 541 (×2, 78% O), 601 (65% O), 622 (70% O), 924 (×2, 59% O), 926 (100% O), 938 (100% O), 951 (×2, 59% O), 989 (55% O), 989 (61% O). In a polar crystal these are the transverse frequencies.", "Each element's frequency in cm⁻¹, if one of its atoms moved in every primitive cell, all in step, with the other atoms held, as a root mean square over sites and directions: Tb 153, P 689 and O 560. The root mean square of all the frequencies at Γ, with the three acoustic ones as zero, is 541 cm⁻¹."]}, "run_times": {"this_calculation": ["VASP, rVV10 forces in one displaced cell for Γ phonons, 8 runs (12 atoms, 4×4×4 k-mesh): 44 s to 2.8 min each on 16 vCPUs, summing to 12 min."]}}